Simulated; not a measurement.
{"formula": "RbTlO2", "space_group": "R-3m", "property": "infrared spectrum", "method": {"name": "r²SCAN, from the harmonic vibrations at Γ and the Born charges", "program": "dft", "known_error": "In our tests of r²SCAN on 200 measured infrared and Raman lines of 41 crystals, half of the frequencies were within 1.6% and nine in ten within 7%, soft ones worst, but no intensity was compared with a measurement."}, "notes": ["By symmetry, the optical modes are A1g + Eg, seen in Raman spectra alone; and 2A2u + 2Eu, seen in infrared spectra alone.", "Only a few kinds of bond are examined in naming a mode's motion, so it may also stretch others.", "The lines are at their harmonic, transverse frequencies. Stability away from Γ wasn't calculated. Intensities are areas, averaged over directions and for a mole of the formula as it's written. A relative one has the largest as 100, and is null where symmetry forbids the line. Brackets give the direction of the field that is absorbed. Only the main shares of the kinetic energy are given.", "The values leave out spin–orbit coupling.", "The remaining notes are on the crystal's structure and ground state.", "The gap in r²SCAN is typically 20 to 30% too narrow, by our tests."], "structure": {"cell": {"a": 3.484, "c": 19.192}, "sites": [["Rb", "3a", 0, 0, 0], ["Tl", "3b", 0, 0, 0.5], ["O", "6c", 0, 0, 0.2281]], "relaxed_in": "r²SCAN", "starting_structure": "a calculated one from the Materials Project"}, "values": {"infrared_active_lines": 4, "strongest_line_cm-1": 246, "its_intensity_km_per_mol": 1707, "total_intensity_km_per_mol": 2150, "highest_polar_longitudinal_frequency_cm-1": 430, "lines": [{"frequency_cm-1": 72, "symmetry": "Eu (⊥ c)", "relative_intensity": 0, "raman_active": false, "kinetic_energy": "Rb 72%, Tl 28%"}, {"frequency_cm-1": 138, "symmetry": "A2u (∥ c)", "relative_intensity": 3, "raman_active": false, "kinetic_energy": "Rb 73%, Tl 22%"}, {"frequency_cm-1": 226, "symmetry": "Eg", "relative_intensity": null, "raman_active": true, "kinetic_energy": "O 100%", "motion": "stretches Tl–O"}, {"frequency_cm-1": 246, "symmetry": "Eu (⊥ c)", "relative_intensity": 100, "raman_active": false, "kinetic_energy": "O 90%", "motion": "stretches Tl–O"}, {"frequency_cm-1": 317, "symmetry": "A2u (∥ c)", "relative_intensity": 23, "raman_active": false, "kinetic_energy": "O 86%", "motion": "stretches Tl–O"}, {"frequency_cm-1": 425, "symmetry": "A1g", "relative_intensity": null, "raman_active": true, "kinetic_energy": "O 100%"}]}, "ground_state": {"method": "r²SCAN", "program": "dft", "energy_above_hull_meV_per_atom": 0, "magnetic_order": "none"}, "notes_on_the_results": {"notes": ["The Born charges, as means over directions and each element's atoms, are 1.32 for Rb, 3.22 for Tl and −2.27 for O. A line's dipole needn't follow from the mean Born charges, since their principal values run from 1.07 to 1.81 for Rb and from 1.77 to 3.94 for Tl."]}, "run_times": {"this_property": ["r²SCAN DFPT Γ-point phonons, permittivity and Born charges with their ground state (4 atoms, 432 k-points, further k-points of its own for the field's response): 15 s on 16 vCPUs (AMD EPYC)."]}}